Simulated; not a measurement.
{"formula": "La5Zn4Ga", "space_group": "P4/mmm", "property": "orbital make-up of the electronic states", "method": {"name": "r²SCAN, with Löwdin's projections of the states", "program": "our DFT code", "known_error": "In our tests on 61 crystals, our DFT code and VASP agreed within 0.05 eV on a centre and 1 point on a share nine times in ten, but another choice of orbitals often changes a share by 10 to 60% of itself, and typically moves a centre by 0.1 eV, or by 0.3 for an early metal's d and 0.7 for a metal's p."}, "notes": ["Our DFT code projects the states on free atoms' orbitals, made orthogonal by Löwdin's method, and our own script averages over energy, so counts and shares are approximate.", "A shell's centre is the mean energy of the middle 80% of its filled states, over all its element's atoms, and its marks are the means around their 10% and 90% points. Its count includes its share of the bonds, so a formally empty shell has one too.", "In our tests against measurement (in arXiv:1505.05245 and arXiv:2007.11150), r²SCAN put the d states of Zn and Cd 1.6 to 3.2 eV too high.", "Energies are from the Fermi level, and states are counted down to −12 eV, or −17 for La 5d, Zn 3d, Ga 4s and Ga 4p. A shell may have gaps between its marks, so its centre is a mean and needn't be a level. Weight in a distant band can pull a mark far out, and the centre too.", "Densities of states are of both spins, and are converged to about 5%, except beside narrow peaks and in dips. Those at the Fermi level are averaged over about 0.1 eV, so beside a steep edge they take in its tail.", "The rest of the states lies in shells that aren't named, such as most elements' outer s, or in no orbital, as between the atoms. Most metals' empty p shells aren't projected on, so their neighbours' counts and shares take in part of that weight.", "The d shell of La is wide enough to take in part of the neighbours' states, so its weight in the filled states and at the Fermi level can be too high.", "The f shell of La is empty in the free atom, so its count is mixed in from other states, and its weight in the filled states and at the Fermi level depends much on the projection."], "caution": "The crystal's structure or ground state is in some doubt; see the notes after the results.", "values": {"filled_shells": {"La 5d": {"electrons_per_atom": 2.6, "centre_eV": -1.59, "lower_mark_eV": -4.6, "upper_mark_eV": -0.2}, "La 4f": {"electrons_per_atom": 0.2, "centre_eV": -0.95, "lower_mark_eV": -3.8, "upper_mark_eV": -0.1}, "Zn 3d": {"electrons_per_atom": 9.9, "centre_eV": -7.18, "lower_mark_eV": -7.3, "upper_mark_eV": -7.1}, "Ga 4s": {"electrons_per_atom": 1.2, "centre_eV": -5.9, "lower_mark_eV": -6.7, "upper_mark_eV": -4.0}, "Ga 4p": {"electrons_per_atom": 1.9, "centre_eV": -1.42, "lower_mark_eV": -3.2, "upper_mark_eV": -0.4}}, "states_at_the_fermi_level_per_eV_per_atom": 0.94, "mean_states_per_eV_per_atom_in_ranges_from_the_fermi_level": {"−1.5 to 0 eV": 0.83, "−0.3 to 0 eV": 0.93, "0 to 0.3 eV": 1.02, "0 to 1.5 eV": 1.03}, "shares_at_the_fermi_level_percent": {"La 5d": 68, "La 4f": 7, "Ga 4p": 6, "Zn 3d": 1, "the rest": 17}, "states_at_the_fermi_level_per_eV_per_atom_of_its_element": {"La 5d": 1.27, "La 4f": 0.14, "Zn 3d": 0.017, "Ga 4s": 0.045, "Ga 4p": 0.58}}, "structure": {"cell": {"a": 3.751, "c": 18.878}, "sites": [["La", "1a", 0, 0, 0], ["La", "2g", 0, 0, 0.199], ["La", "2g", 0, 0, 0.3999], ["Zn", "2h", 0.5, 0.5, 0.1003], ["Zn", "2h", 0.5, 0.5, 0.2976], ["Ga", "1d", 0.5, 0.5, 0.5]], "relaxed_in": "r²SCAN", "starting_structure": "a calculated one from the Alexandria database"}, "ground_state": {"method": "r²SCAN", "program": "our DFT code", "energy_above_hull_meV_per_atom": 19, "magnetic_order": "ferromagnetic", "kind_of_order_is_decided_in_this_method": false}, "notes_on_the_results": {"notes": ["Within 1.5 eV of the Fermi level the density of states, per eV and atom and averaged over about 0.1 eV, is highest (1.82) at +1.20 eV. Within 1.5 eV of the Fermi level it is lowest (0.23) at +0.60 eV.", "The remaining notes are on the crystal's structure and ground state.", "The magnetic order is undecided, since the lowest states are too close to rank with confidence. DFT often gives a metal weak moments that the real one lacks, so this one's may not be real."]}, "run_times": {"this_property": ["Our DFT code, r²SCAN single point with density of states, 2 runs (10 atoms, 1,296-point k-mesh for the density of states, spin-polarised): 70 s (300 k-points) and 84 s (588 k-points) on 16 vCPUs (AMD EPYC)."]}}